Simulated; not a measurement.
{"formula": "Ho3CuSiS7", "space_group": "P6_3", "property": "lattice thermal conductivity", "of": {"temperature_K": 600}, "method": {"name": "the phonons' Boltzmann equation with three-phonon, four-phonon and isotope scattering, and wave-like tunnelling between branches, on forces from r²SCAN", "program": "Our DFT code, phono3py 4.13 and FourPhonon 1.3, with our own scripts for the force constants", "known_error": "In our test of r²SCAN near 300 K on 7 crystals with such strongly damped phonons, it was typically a factor of 1.4 from the measured value, and mostly too low."}, "notes": ["The crystal is taken as perfectly ordered, and any mixing of its elements on one kind of site, as in a solid solution, would usually lower the conductivity, and greatly if their masses differ widely.", "The conductivity is a mean over directions, for the perfect lattice as it is at 0 K, whether or not that survives to this temperature.", "The force constants were fitted to the forces in 58 randomly displaced supercells, with Born charges found by perturbation theory in our DFT code with r²SCAN.", "The strongest bonds set the cubic forces' share, which says little of a loosely held atom.", "The carriers' medians are weighted by the heat that each mode carries, and that of the free path needn't be the product of the other two. These medians follow whichever modes still carry the heat, so more scattering can raise them.", "Branches are counted from the lowest at each wavevector.", "The phonons' mesh has 275 wavevectors, and a listed mode's share of the heat is that of all its equivalent wavevectors together. The modes nearest Γ also stand for the longer waves that the mesh misses, so their shares, and those of the lowest frequencies, depend on the mesh.", "Tunnelling between branches is in the conductivity, and is left out of the shares of the heat and of the medians.", "The 4f levels of Ho, which scatter phonons and hold heat in a real crystal, are left out.", "An element's sites are numbered in the order in which the structure lists them.", "Wavevectors q are in the reciprocal axes of the conventional cell.", "Our tests of these vibrations against measurement had no crystal with a partly filled 4f shell in the core.", "The remaining notes are on the crystal's structure and ground state.", "Ho is calculated as trivalent, with its 4f electrons held in the core, so their moment and levels are left out. Its PAW file is pslibrary's, regenerated with an added f projector that was set by agreement with VASP.", "r²SCAN puts Cu's and Ag's filled d levels too high, so such a compound's gap is typically 0.6 to 1.1 eV too narrow, and can close."], "caution": "Some of these results are doubtful; see the notes after them.", "structure": {"cell": {"a": 9.817, "c": 5.685}, "sites": [["Ho", "6c", 0.1303, 0.3576, 0], ["Cu", "2a", 0, 0, 0.4515], ["Si", "2b", "1/3", "2/3", 0.5892], ["S", "2b", "1/3", "2/3", 0.2197], ["S", "6c", 0.0958, 0.2579, 0.4687], ["S", "6c", 0.1058, 0.5824, 0.7388]], "relaxed_in": "r²SCAN", "starting_structure": "a calculated one from the Materials Project"}, "values": {"conductivity_W_per_m_K": 1.1, "conductivity_by_axis_W_per_m_K": {"a": 1.0, "b": 1.0, "c": 1.2}, "isotopically_pure_conductivity_W_per_m_K": 1.1, "conductivity_in_100_nm_grains_W_per_m_K": 0.9, "conductivity_by_axis_within_one_100_nm_grain_W_per_m_K": {"a": 0.84, "b": 0.84, "c": 1.0}, "frequency_below_which_heat_is_carried_in_100_nm_grains_cm-1": {"50%": 42, "90%": 113}, "percent_of_heat_by_the_lowest_three_branches_in_100_nm_grains": 72, "lattice_thermal_diffusivity_mm2_per_s": 0.53, "isochoric_heat_capacity_MJ_per_m3_K": 2.03, "heat_carriers": {"median_free_path_nm": 25, "median_speed_km_per_s": 2.4, "median_lifetime_ps": 6.9, "percent_of_heat_capacity_that_carries_half_the_heat": 0.32}, "frequency_below_which_heat_is_carried_cm-1": {"50%": 38, "90%": 98}, "percent_of_heat_by_frequency_cm-1": {"0 to 20": 4, "20 to 40": 50, "40 to 60": 25, "60 to 80": 9, "80 to 100": 3, "100 to 120": 2, "120 to 140": 1, "140 to 160": 1, "160 to 180": 1, "over 180": 5}, "percent_of_heat_by_branch": {"1": 23, "2": 29, "3": 25, "4": 3, "5": 2, "6": 2, "7 to 72": 16}, "modes_that_carry_the_most_heat": [{"branch": 3, "at": "q = (1/5, 0, 0)", "equivalent_wavevectors": 6, "frequency_cm-1": 38, "speed_km_per_s": 4.4, "lifetime_ps": 10, "percent_of_heat": 9.2}, {"branch": 3, "at": "q = (1/5, 0, 1/11)", "equivalent_wavevectors": 12, "frequency_cm-1": 45, "speed_km_per_s": 4.2, "lifetime_ps": 7.0, "percent_of_heat": 9.1}, {"branch": 2, "at": "q = (1/5, 0, 0)", "equivalent_wavevectors": 6, "frequency_cm-1": 22, "speed_km_per_s": 2.6, "lifetime_ps": 20, "percent_of_heat": 6.6}, {"branch": 2, "at": "q = (1/5, 0, 1/11)", "equivalent_wavevectors": 12, "frequency_cm-1": 26, "speed_km_per_s": 2.6, "lifetime_ps": 13, "percent_of_heat": 6.4}, {"branch": 1, "at": "q = (1/5, 0, 0)", "equivalent_wavevectors": 6, "frequency_cm-1": 21, "speed_km_per_s": 2.7, "lifetime_ps": 16, "percent_of_heat": 5.3}, {"branch": 1, "at": "q = (1/5, 0, 1/11)", "equivalent_wavevectors": 12, "frequency_cm-1": 22, "speed_km_per_s": 2.2, "lifetime_ps": 13, "percent_of_heat": 4.9}, {"branch": 3, "at": "q = (0, 0, 1/11)", "equivalent_wavevectors": 2, "frequency_cm-1": 23, "speed_km_per_s": 4.1, "lifetime_ps": 22, "percent_of_heat": 3.9}, {"branch": 2, "at": "q = (0, 0, 1/11)", "equivalent_wavevectors": 2, "frequency_cm-1": 15, "speed_km_per_s": 2.6, "lifetime_ps": 36, "percent_of_heat": 2.5}], "heat_capacity_weighted_anharmonic_linewidth_percent_of_frequency": 4.0, "cubic_forces_at_classical_thermal_displacements_percent_of_harmonic": 23, "four_phonon_percent_of_heat_carrying_phonons_scattering": 14, "tunnelling_percent_of_conductivity": 23}, "ground_state": {"method": "r²SCAN", "program": "our DFT code", "energy_above_hull_meV_per_atom": 0, "magnetic_order_without_4f_moments": "none"}, "notes_on_the_results": {"notes": ["The conductivity would be 14% higher without four-phonon scattering, and unchanged in the relaxation-time approximation.", "Our own correction for the longest sound waves, which phono3py's mesh samples poorly, gives 15% of the conductivity.", "The grains' walls are taken to scatter every phonon. The conductivity in grains includes 0.25 W/(m K) of tunnelling, which was calculated again with the walls' scattering added to the modes' widths. The values by axis within one grain include tunnelling.", "Tunnelling isn't calculated again for the mean values without four-phonon scattering and with one isotope of each element, but is held at 0.25 W/(m K).", "By the fitted force constants, the lowest optical mode at Γ is 48 cm⁻¹, moving the atoms mostly perpendicular to c, with 82% of its kinetic energy on Ho and 13% on S; and the lowest mode of the waves that double the cell, at M, is 44 cm⁻¹, with 63% of its kinetic energy on Ho, 21% on S (15% on S2) and 15% on Cu. A mode can be low because its atoms are heavy, so these shares needn't show which atom is held most loosely.", "At 600 K its phonons are strongly damped. Heat then also shifts their frequencies, which is left out, and can change the value by a third or more.", "A separate calculation of its harmonic spectrum, by frozen waves, found no imaginary mode at its own wavevectors."]}, "run_times": {"this_property": ["Drawing of randomly displaced supercells: 2 s on 4 vCPUs (AMD EPYC).", "Our DFT code, r²SCAN single point, 62 runs: from 8 s (72 atoms, 3 k-points) to 71 s (120 atoms, 9 k-points) on 16 vCPUs (AMD EPYC), summing to 31 min.", "Our DFT code, r²SCAN DFPT permittivity and Born charges with their ground state (24 atoms, 45 k-points, 288-point k-mesh for the field's response in a reduced basis): 6.9 min on 16 vCPUs (AMD EPYC).", "phono3py and FourPhonon, phonon Boltzmann transport with three-phonon scattering and randomly sampled four-phonon processes, after a fit of force constants to given forces (24 atoms, 275 three-phonon q-points): 4.6 min on 16 vCPUs (AMD EPYC).", "Together these used 11 vCPU-hours."]}}